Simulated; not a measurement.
{"formula": "NaCo2O4", "space_group": "Pmmn", "property": "altermagnetism and spin splitting", "method": {"name": "r²SCAN+U (U = 2.3 eV on Co)", "program": "dft", "known_error": "Its classing of a given order agreed with a second analysis for all 137 antiferromagnets in our tests, so it is as sure as the calculated order and structure."}, "notes": ["The remaining notes are on the crystal's structure and ground state.", "In our tests on oxides, the gap in r²SCAN with a U missed measured ones by 0.5 eV on average, and was about as often too wide as too narrow.", "r²SCAN+U can choose the wrong magnetic order, or give one to a crystal that really has none."], "structure": {"origin_choice": 2, "cell": {"a": 5.625, "b": 11.051, "c": 4.845}, "sites": [["Na", "2a", 0.25, 0.25, 0.1551], ["Na", "2b", 0.25, 0.75, 0.4821], ["Co", "4c", 0, 0, 0], ["Co", "4e", 0.25, 0.0026, 0.5015], ["O", "4e", 0.25, 0.0882, 0.8401], ["O", "4e", 0.25, 0.5857, 0.1667], ["O", "8g", 0.0014, 0.5892, 0.6708]], "relaxed_in": "r²SCAN+U (U = 2.3 eV on Co)", "starting_structure": "a calculated one from the Materials Project"}, "values": {"is_altermagnet": false, "largest_spin_moment_within_a_sphere_μB": 1.05, "best_other_order_less_best_altermagnet_meV_per_magnetic_atom": -8.5}, "measured": ["Measured on Na0.5CoO2 (alloy, Pmmn): ordered moment 0.34 μB (for Co, Co1 site (larger moment), low temperature, neutron diffraction)."], "ground_state": {"method": "r²SCAN+U", "program": "dft", "energy_above_hull_meV_per_atom": 0, "magnetic_order": "antiferromagnetic"}, "notes_on_the_results": {"notes": ["In the calculated order, spins are opposed in all of the Co1–Co1 pairs at 2.81 Å. An element's sites are numbered as they come in the structure. The real crystal's pattern can be another.", "It isn't an altermagnet, since a translation takes one spin's atoms to the other's, which makes the two spins' bands the same at every k-point. Of the orders that were searched, the best altermagnet lies 8.5 meV per magnetic atom higher. That compares the best order of each sort on the structure and k-points of the search's rougher runs, and so leaves out what each gains by relaxing."]}}